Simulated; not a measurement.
{"formula": "SrLuCuSe2S", "space_group": "Cmcm", "property": "effective masses", "method": {"name": "r²SCAN without spin–orbit coupling or phonons, as the bare bands' conductivity masses, averaged over each edge's carriers at 300 K", "program": "The DFT code and BoltzTraP2 26.3.1", "known_error": "In our tests against HSE06 with spin–orbit coupling, r²SCAN's mean masses were 8% off for the electrons of 12 semiconductors and 13% off for the holes of nine, which were mostly too light."}, "notes": ["A carrier's mass is the harmonic mean over directions.", "The distance to the next band is the least at one k-point, among the states within 0.1 eV of the edge.", "Coordinates of k are in the reciprocal axes of the conventional cell.", "The remaining notes are on the crystal's structure and ground state.", "r²SCAN puts Cu's and Ag's filled d levels too high, so such a compound's gap is typically 0.6 to 1.1 eV too narrow, and can close."], "values": {"electron_mass_mₑ": 0.52, "electron_masses_by_direction_mₑ": {"along a": 0.32, "along b": 0.66, "along c": 0.86}, "electron_density_of_states_mass_mₑ": 0.56, "effective_density_of_conduction_states_at_300_K_per_cm3": 1e+19, "conduction_bottom_at": "zone-boundary point k = (0, 1, 0)", "distance_to_the_next_conduction_band_eV": 0.52, "hole_mass_mₑ": 0.77, "hole_masses_by_direction_mₑ": {"along a": 0.41, "along b": 1.3, "along c": 1.5}, "hole_density_of_states_mass_mₑ": 0.87, "effective_density_of_valence_states_at_300_K_per_cm3": 2e+19, "valence_top_at": "Γ", "distance_to_the_next_valence_band_eV": 0.01}, "structure": {"cell": {"a": 3.998, "b": 13.377, "c": 10.133}, "sites": [["Sr", "4c", 0, 0.2612, 0.25], ["Lu", "4a", 0, 0, 0], ["Cu", "4c", 0, 0.5254, 0.25], ["Se", "8f", 0, 0.3604, 0.5616], ["S", "4c", 0, 0.9303, 0.25]], "relaxed_in": "r²SCAN", "starting_structure": "a calculated one from the Open Quantum Materials Database"}, "ground_state": {"method": "r²SCAN", "program": "dft", "energy_above_hull_meV_per_atom": 0, "magnetic_order": "none"}, "run_times": {"this_property": ["r²SCAN single point with band energies (12 atoms, 48 k-points, bands at 48 k-points): 16 s on 4 vCPUs (AMD EPYC).", "r²SCAN single point with band energies, 5 runs (12 atoms, 48 k-points): from 12 s (bands at 208 k-points) to 20 s (bands at 320 k-points) on 16 vCPUs (AMD EPYC), summing to 80 s.", "BoltzTraP2, band interpolation and Boltzmann transport (12 atoms, 6 bands, 598 irreducible k-points): 14 s on 4 vCPUs (Intel Xeon).", "Together these used 23 vCPU-minutes."]}}